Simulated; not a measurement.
{"formula": "LiIn", "space_group": "Fd-3m", "property": "sound speeds, the Debye temperature, and rough estimates of the thermal conductivity", "method": {"name": "Christoffel's equation for sound, starting from the crystal as relaxed in vdW-DF3-opt2", "program": "VASP 6.6.1", "run_in": "vdW-DF3-opt2", "by_quantity": ["Debye temperature, longitudinal speed of sound, transverse speed of sound: vdW-DF3-opt2, from the elastic constants"], "in_general": "The elastic constants, from strained cells in the ground state's own method, give the speeds and the Debye temperature. Cahill's model gives the conductivity of a glass, and Slack's formula a rough one for the crystal, with no scattering calculated and the anharmonicity guessed from Poisson's ratio. In our test on 51 measured crystals, with r²SCAN's elastic constants, Slack's was typically off by a factor of 2.6, either way. The ground state's own program gives the stresses. Our own scripts fit the elastic constants to them, and apply the published formulas."}, "values": {"longitudinal_sound_speed_of_a_polycrystal_in_km/s": 3.09, "shear_sound_speed_of_a_polycrystal_in_km/s": 1.39, "Debye_mean_of_the_sound_speeds_in_km/s": 1.32, "highest_sound_speed_in_any_direction_in_km/s": 3.74, "lowest_sound_speed_in_any_direction_in_km/s": 0.5, "acoustic_impedance_of_a_polycrystal_in_MRayl": 15.7, "Debye_temperature_from_the_elastic_constants_in_K": 145, "least_lattice_thermal_conductivity_at_300_K_by_Cahill's_model_in_W/(m_K)": 0.43, "lattice_thermal_conductivity_at_300_K_by_Slack's_formula_in_W/(m_K)": null}, "structure": {"origin_choice": 2, "cell": {"a": 6.829}, "sites": [["Li", "8a", 0.125, 0.125, 0.125], ["In", "8b", 0.375, 0.375, 0.375]], "relaxed_in": "vdW-DF3-opt2", "starting_structure": "a measured one from the Crystallography Open Database"}, "notes_on_the_results": {"notes": ["Sound, from the elastic constants by VASP's vdW-DF3-opt2: in a polycrystal 3.09 km/s lengthwise and 1.39 in shear, from a bulk modulus of 35.4 GPa, a shear modulus of 9.8 GPa and a density of 5.08 g/cm³. Its acoustic impedance is 15.7 MRayl.", "The three waves' speeds in km/s are 2.70, 2.30 and 2.30 along a. Over all directions they range from 0.50 to 3.74.", "Debye temperature: 145 K, from a mean speed of 1.32 km/s, which is over the single crystal's directions and weights the slowest waves most.", "Cahill's model gives 0.43 W/(m K) at 300 K for the conductivity that its lattice would have as a glass, which is roughly the least that it could have.", "In vdW-DF3-opt2 it is a metal, whose electrons carry and scatter heat, so Slack's estimate is left out."]}, "run_times": {"this_calculation": ["The learned potential PET-OMat, finite-difference Hessian to precondition DFT's relaxation, 2 runs (4 atoms): 11 s each on 4 vCPUs (AMD EPYC).", "VASP, vdW-DF3-opt2 relaxation in a fixed cell for the elastic constants, 2 runs (4 atoms, 15×15×15 k-mesh, 3 steps): 4.0 to 4.5 min each on 16 vCPUs.", "Together these used 2.3 vCPU-hours."]}}